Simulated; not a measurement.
{"formula": "NdBrF2", "space_group": "R-3m", "property": "effective masses", "method": {"name": "r²SCAN+rVV10 without spin–orbit coupling or phonons, as the bare bands' conductivity masses, averaged over each edge's carriers at 300 K", "program": "Our DFT code and BoltzTraP2 26.3.1", "known_error": "We have no test with 4f electrons in the core, and in our tests against HSE06 with spin–orbit coupling, r²SCAN's mean masses were 8% off for the electrons of 12 semiconductors and 13% off for the holes of nine, which were mostly too light."}, "notes": ["A carrier's mass is the harmonic mean over directions.", "The distance to the next band is the least at one k-point, among the states within 0.1 eV of the edge.", "A density-of-states mass gives the effective density of states at 300 K, and can lie under the conductivity mass where a band isn't parabolic.", "Real 4f levels, which are left out, can lie within the gap, and then take the place of a band edge.", "Spin–orbit coupling splits a degenerate valence top, and can make the holes' density-of-states mass lighter.", "Values are capped at 50 mₑ. A heavier mass is only rough, and the interpolation's noise can make it far too light.", "Coordinates of k are in the reciprocal axes of the conventional cell.", "The remaining notes are on the crystal's structure and ground state.", "Nd is calculated as trivalent, with its 4f electrons held in the core, so their moment and levels are left out. Its PAW file is pslibrary's, regenerated with an added f projector that was set by agreement with VASP.", "The gap in r²SCAN+rVV10 is usually too narrow, but the 4f levels that are left out, above all Pr's and Tb's, can really lie inside a wide gap, and make the real one narrower still."], "structure": {"cell": {"a": 4.077, "c": 31.684}, "sites": [["Nd", "6c", 0, 0, 0.1119], ["Br", "6c", 0, 0, 0.2843], ["F", "6c", 0, 0, 0.1863], ["F", "6c", 0, 0, 0.4508]], "relaxed_in": "r²SCAN+rVV10", "starting_structure": "a calculated one, made by putting other elements into a structure from the Materials Project or the Crystallography Open Database and relaxing it with the learned potential PET-OMat"}, "values": {"electron_mass_mₑ": 2.3, "electron_masses_by_direction_mₑ": {"in the ab plane": 2.0, "along c": 3.7}, "electron_density_of_states_mass_mₑ": 1.9, "effective_density_of_conduction_states_at_300_K_per_cm3": 6.5e+19, "conduction_bottom_at": "Γ", "distance_to_the_next_conduction_band_eV": 0.19, "hole_mass_mₑ": 2.8, "hole_masses_by_direction_mₑ": {"in the ab plane": 1.9, "along c": "over 50"}, "hole_density_of_states_mass_mₑ": 5.4, "effective_density_of_valence_states_at_300_K_per_cm3": 3.2e+20, "valence_top_at": "zone-boundary point k = (0, 0, 1.5)", "distance_to_the_next_valence_band_eV": 0.0}, "ground_state": {"method": "r²SCAN+rVV10", "program": "our DFT code", "energy_above_hull_meV_per_atom": 0, "magnetic_order_without_4f_moments": "none"}, "notes_on_the_results": {"notes": ["The valence band comes within 0.02 eV of its top at Γ too.", "Holes, whose edge lies at the zone-boundary point k = (0, 0, 1.5): 1.88 mₑ in the ab plane and 63 along c, with a harmonic mean of 2.78. Their band comes within 0.02 eV of that edge at Γ, where the gap counts as direct. Their density-of-states mass, with all bands and valleys, is 5.41 mₑ. Two bands meet at the edge, to within 5 meV."]}, "run_times": {"this_property": ["Our DFT code, r²SCAN+rVV10 single point with band energies, 2 runs (8 atoms, 100 k-points): 11 s (bands at 49 k-points) and 20 s (bands at 114 k-points) on 4 vCPUs (Intel Xeon).", "Our DFT code, r²SCAN+rVV10 single point with band energies, 3 runs (8 atoms, 100 k-points): from 8 s (bands at 179 k-points) to 12 s (bands at 320 k-points) on 16 vCPUs (Intel Xeon), summing to 29 s.", "BoltzTraP2, band interpolation and Boltzmann transport (8 atoms, 8 bands, 322 irreducible k-points): 4 s on 4 vCPUs (AMD EPYC).", "Together these used 10 vCPU-minutes."]}}